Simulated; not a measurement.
{"formula": "CsYSe4", "space_group": "P4/nbm", "property": "electric field gradients and quadrupole couplings", "method": {"name": "r²SCAN+rVV10", "program": "dft", "known_error": "In our tests on 74 crystals, 83 quadrupole couplings of various elements lay typically 10% from the measured ones, and within 25% four times in five, though small ones can be far off."}, "notes": ["The gradients are for atoms at rest. Vzz is the tensor's principal value of largest size. A coupling is the size of eQVzz/h, for the isotope's tabulated quadrupole moment Q (Stone, IAEA, INDC(NDS)-0833, 2021)."], "caution": "The crystal's structure or ground state is in some doubt; see the notes after the results.", "structure": {"origin_choice": 2, "cell": {"a": 6.27, "c": 8.908}, "sites": [["Cs", "2a", 0.25, 0.25, 0], ["Y", "2b", 0.25, 0.25, 0.5], ["Se", "8m", 0.1146, 0.8854, 0.309]], "relaxed_in": "r²SCAN+rVV10", "starting_structure": "a calculated one, made by putting other elements into a structure from the Materials Project or the Crystallography Open Database and relaxing it with the learned potential PET-OMat"}, "values": {"sites": {"Cs": {"Vzz_1e21_V_per_m2": -10.2, "asymmetry": 0.0, "Vzz_axis": "along c", "isotope": "133Cs", "quadrupole_coupling_size_MHz": 0.848, "highest_NQR_line_MHz": 0.182}, "Y": {"Vzz_1e21_V_per_m2": 1.84, "asymmetry": 0.0}, "Se": {"Vzz_1e21_V_per_m2": 54.7, "asymmetry": 0.1}}}, "ground_state": {"method": "r²SCAN+rVV10", "program": "dft", "energy_above_hull_meV_per_atom": 0, "magnetic_order": "none"}, "notes_on_the_results": {"notes": ["The remaining notes are on the crystal's structure and ground state.", "At its size, the gap in r²SCAN+rVV10 is typically 20 to 40% too narrow, by our tests, and can be under half the real one."]}, "run_times": {"this_property": ["r²SCAN+rVV10 single point with electric field gradients (12 atoms, 108 k-points): 29 s on 4 vCPUs (Intel Xeon)."]}}